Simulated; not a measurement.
{"molecule": "ZrCl(OH)3", "what": "How chlorotrihydroxozirconium ionises, takes up an electron and breaks into ions, in the gas", "formula": "H3ClO3Zr", "ligands": {"OH": "hydroxo"}, "about": "Each species is calculated as one molecule in vacuum, in its lowest form found. Molecules are chosen to fill series, and some have never been made.", "series": ["The ions of MCl(OH)3, in the gas", "The ions of Zr(OH)3X, in the gas", "The ions of ZrClX3, in the gas", "The ions of ZrCl₄₋ₙ(OH)ₙ, in the gas", "The ions of ZrCl(OH)ₙ, in the gas", "Ions by the loss of Cl from MCl(OH)3, in the gas", "Ions by the loss of X from Zr(OH)3X, in the gas", "Ions by the loss of Cl from ZrClX3, in the gas", "Ions by the loss of Cl from ZrCl₄₋ₙ(OH)ₙ, in the gas", "Ions by the loss of Cl from ZrCl(OH)ₙ, in the gas", "Ions by the loss of OH from MCl(OH)3, in the gas", "Ions by the loss of OH from Zr(OH)3X, in the gas", "Ions by the loss of X from ZrClX3, in the gas", "Ions by the loss of OH from ZrCl₄₋ₙ(OH)ₙ, in the gas", "Ions by the loss of OH from ZrCl(OH)ₙ, in the gas"], "method": {"program": "PySCF 2.15.1, with density fitting. Our own code converges most of its orbitals, by direct minimisation, moves the atoms, and does some of its sums in a faster order.", "structures": "Relaxed in ωB97X-D3(BJ) and def2-TZVP (def2-SVP on C and H past 12 atoms), with core potentials beyond Kr, and with diffuse s and p functions for an anion. Differences of its forces gave the harmonic vibrations. Hirshfeld's charges and spins rest on spherical, spin-restricted Hartree–Fock atoms in their ground configurations, with fractional fillings.", "search": "A neutral's shapes, conformers and spins were searched with the learned potential OrbMol-v2, and then with DFT. Each ion was relaxed in its likely spins, first in def2-SVP, from the neutral's structure, from forms that the potential proposed and, with up to 8 atoms, from stretched and bent ones. It's the lowest form that any start reached, even if its bonds changed. Other isomers weren't searched for, and may lie lower.", "energies": "Differences of single points on those structures, with all electrons and scalar relativity (X2C), in x2c-TZVPPall with diffuse s, p and d functions (on H, x2c-TZVPall with a diffuse s). Each electronic state is the lowest found in ωB97X-D3(BJ), and the other methods start from it. Open shells are unrestricted, and so is a singlet where that was found to lower it. The main method is ωB97M-V, whose VV10 term is added after convergence, and B2GP-PLYP is a double hybrid. Each species has the spin that is lowest in ωB97M-V, unless all three other functionals put another lower. PBE0, and r²SCAN more so, tend to spread a hole or an extra electron too widely, which makes such ions too stable. An anion counts only if it holds its electron, in ωB97M-V and at its own structure, since the energy of one that doesn't depends on the basis.", "CCSD(T)": "On BHandHLYP's determinant of the same state, in x2c-QZVPPall with diffuse s to f functions (on H, x2c-TZVPPall with diffuse s and p). The empty orbitals are cut to the natural ones with fillings over about 10⁻⁴, and MP2 adds the rest. The valence is correlated, with the outer core of groups 1 to 12 and the filled d shell of groups 13 and 14. It isn't extrapolated to a complete basis.", "shared_terms": "Every method's value includes the same spin–orbit shift, from two-component X2C with Boettger's screening, in a split-valence basis, with 30% exact and 70% non-collinear Slater exchange, whose spin part is scaled where a transition metal's spin would otherwise change. In tests that scaling itself lowered a state by up to 0.14 eV (2% of an ionisation energy), and which states had it isn't recorded. The shift can also miss much of a degenerate level's lowering, which matters most in small radicals of heavy metals. Adiabatic values and thresholds are for 0 K, with the same unscaled zero-point energies. Vertical ones have none. An affinity is positive where the anion lies below the neutral.", "neutrals_whose_search_was_refined_in_PBE0-D3(BJ)_in_dft": ["ZrCl(OH)3", "Zr(OH)3", "ZrCl(OH)2", "OH"]}, "checks_against_measurements": ["On 24 measured vertical ionisation energies of transition metals' compounds (d⁰ and d¹⁰ halides and oxides, metallocenes and two carbonyls), ωB97M-V is off by a mean of 0.22 eV (2.3%), which passes the limit of 5% that was set beforehand, as do its trends. It had no case like this one, so this counts as unchecked.", "On 23 measured adiabatic ionisation energies of transition metals' compounds (small oxides, carbonyls, Cp compounds and three monofluorides), ωB97M-V is off by a mean of 0.22 eV (2.9%), which passes the limit of 5% that was set beforehand, as do its trends. It had no case like this one, so this counts as unchecked.", "On 36 measured adiabatic electron affinities of transition metals' compounds (mostly oxides and carbonyls, with only two halides), ωB97M-V is off by a mean of 0.20 eV (9.8%), which passes the limit of 12% that was set beforehand, as do its trends. It had no case like this one, so this counts as unchecked.", "On 14 measured vertical detachment energies (two thirds of them of metal halides' closed-shell anions), ωB97M-V is off by a mean of 0.13 eV (2.7%), but that is too few to judge. It gave no value for 1 more. Its mean signed error is -2.0%, and its largest is 0.22 eV. Its differences between related molecules are 17% off, and 5 of the 5 that are clearly not zero have the right sign. The other methods' mean errors are PBE0-D3(BJ) 11.1% on 14, r²SCAN-D4 15.0% on 14, B2GP-PLYP-D3(BJ) 5.4% on 14, CCSD(T) 1.2% on 14.", "On 16 measured thresholds of dissociative ionisation (of halomethanes, three hydrides and three carbonyls), ωB97M-V is off by a mean of 0.25 eV (2.1%), which passes the limit of 3% that was set beforehand, as do its trends. It had no case like this one, so this counts as unchecked.", "Vertical affinities and the other thresholds have no check of their own."], "check_of_the_search": "120 of these molecules, of up to 25 atoms, were drawn at random and calculated again from other starts, with twice the search. Of 63 main-group ones, 59 kept their ionisation energies and adiabatic affinity within 0.05 eV (about 0.5% of an ionisation energy), and in 1 a value changed by over 0.2 eV or only one search found the ion. Of 57 with a transition metal, 54 kept their ionisation energies and adiabatic affinity within 0.05 eV (about 0.5% of an ionisation energy), and in none a value changed by over 0.2 eV or only one search found the ion.", "check_in_a_second_code": "Psi4 1.11 repeated ωB97M-V's single points for 56 small molecules drawn at random, from its own first guess and with no search for the electronic state. Of 99 adiabatic ionisation energies and affinities, 88 agree within 0.02 eV (about 0.2% of an ionisation energy, or 1% of an affinity), and 9 differ by over 0.1 eV. In 8 of those Psi4's total energies are the higher, as they would be if it stopped in a higher state. The median difference is 0.3 meV. ", "doubts": ["Some of these results are doubtful; see the notes after them."], "ionisation": {"vertical_ionisation_energy": {"eV": {"ωB97M-V": 11.08, "PBE0-D3(BJ)": 10.72, "r²SCAN-D4": 10.36, "B2GP-PLYP-D3(BJ)": 11.04, "CCSD(T)": 11.11}, "agreement": "They agree on its sign, and span 0.75 eV (7% of ωB97M-V's).", "of_which_eV": {"spin–orbit": -0.03}}, "adiabatic_ionisation_energy": {"eV": {"ωB97M-V": 10.45, "PBE0-D3(BJ)": 10.27, "r²SCAN-D4": 10.18, "B2GP-PLYP-D3(BJ)": 10.48, "CCSD(T)": 10.59}, "agreement": "They agree on its sign, and span 0.41 eV (4% of ωB97M-V's).", "of_which_eV": {"zero-point": 0.03, "spin–orbit": 0.0}}, "the_ion's_relaxation_from_the_neutral's_structure_in_ωB97M-V_eV": -0.68, "the_orbital_that_is_emptied_in_ωB97M-V": {"percent_on": {"Cl 3p": 80, "O 2p": 18}, "rms_radius_Å": 1.7, "without_that_electron_it_is_a": "doublet"}}, "attachment": {"adiabatic_electron_affinity": {"eV": {"ωB97M-V": -0.03, "PBE0-D3(BJ)": -0.01, "r²SCAN-D4": 0.07, "B2GP-PLYP-D3(BJ)": -0.07, "CCSD(T)": -0.02}, "agreement": "They disagree on its sign, and span 0.14 eV.", "of_which_eV": {"zero-point": -0.01, "spin–orbit": 0.0}}, "anion's_vertical_detachment_energy": {"eV": {"ωB97M-V": 1.47, "PBE0-D3(BJ)": 1.48, "r²SCAN-D4": 1.45, "B2GP-PLYP-D3(BJ)": 1.44, "CCSD(T)": 1.5}, "agreement": "They agree on its sign, and span 0.06 eV (4% of ωB97M-V's).", "of_which_eV": {"spin–orbit": 0.0}}, "the_extra_electron's_orbital_in_the_relaxed_anion_in_ωB97M-V": {"percent_on": {"Zr 4d": 58, "Zr 5s": 29, "O 2p": 4, "beyond the free atoms' filled and partly filled shells": 6}, "rms_radius_Å": 1.9, "without_that_electron_it_is_a": "singlet"}, "notes": ["At the neutral's structure, ZrCl(OH)3⁻ isn't bound in these calculations, so no vertical affinity is given.", "In ωB97M-V the anion lies above the neutral and a free electron, so it's at best metastable.", "With its dipole of 3.7 D in ωB97M-V, the neutral may hold an electron very weakly at its own structure, farther out than these bases reach."]}, "breaking": {"a_threshold_is": "The least energy that an electron has to bring, for two parts at rest in their lowest forms. An ion can appear later than that, since no barrier or rate of breaking is calculated, and attachment happens only at the molecule's resonances, which aren't calculated either. A negative threshold means that the step gives out energy. To break a bond into neutrals or an ion pair, an electron usually has to excite the molecule first, which can take several eV more than the energy given. Only the breaks that are listed were calculated, and another, such as one within a ligand or the loss of H2 or HX, may need less.", "breaks": [{"parts": [{"species": "Zr(OH)3", "name": "trihydroxozirconium", "spins": {"Zr(OH)3": "doublet", "Zr(OH)3⁺": "singlet", "Zr(OH)3⁻": "singlet"}, "in_ωB97M-V_eV": {"adiabatic ionisation energy": 6.32, "adiabatic electron affinity": 0.22}}, {"species": "Cl", "name": "chlorine atom", "spins": {"Cl": "doublet", "Cl⁺": "triplet", "Cl⁻": "singlet"}, "in_ωB97M-V_eV": {"adiabatic ionisation energy": 12.99, "adiabatic electron affinity": 3.59}}], "thresholds": [{"bond dissociation energy at 0 K": "ZrCl(OH)3 → Zr(OH)3 + Cl", "eV": {"ωB97M-V": 5.15, "PBE0-D3(BJ)": 5.09, "r²SCAN-D4": 5.14, "B2GP-PLYP-D3(BJ)": 5.15, "CCSD(T)": 5.13}, "agreement": "They agree on its sign, and span 0.06 eV (1% of ωB97M-V's).", "of_which_eV": {"zero-point": -0.02, "spin–orbit": -0.04}}, {"dissociative ionisation": "e⁻ + ZrCl(OH)3 → Zr(OH)3⁺ + Cl + 2 e⁻", "eV": {"ωB97M-V": 11.48, "PBE0-D3(BJ)": 11.42, "r²SCAN-D4": 11.48, "B2GP-PLYP-D3(BJ)": 11.51, "CCSD(T)": 11.52}, "agreement": "They agree on its sign, and span 0.10 eV (1% of ωB97M-V's).", "of_which_eV": {"zero-point": 0.03, "spin–orbit": -0.04}, "dissociation_energy_of_ZrCl(OH)3⁺_into_these_in_ωB97M-V_eV": 1.02}, {"dissociative ionisation": "e⁻ + ZrCl(OH)3 → Zr(OH)3 + Cl⁺ + 2 e⁻", "eV": {"ωB97M-V": 18.14, "PBE0-D3(BJ)": 18.07, "r²SCAN-D4": 18.17, "B2GP-PLYP-D3(BJ)": 18.04, "CCSD(T)": 18.03}, "agreement": "They agree on its sign, and span 0.14 eV (1% of ωB97M-V's).", "of_which_eV": {"zero-point": -0.02, "spin–orbit": -0.01}, "dissociation_energy_of_ZrCl(OH)3⁺_into_these_in_ωB97M-V_eV": 7.69}, {"dissociative attachment": "e⁻ + ZrCl(OH)3 → Zr(OH)3⁻ + Cl", "eV": {"ωB97M-V": 4.93, "PBE0-D3(BJ)": 4.88, "r²SCAN-D4": 4.97, "B2GP-PLYP-D3(BJ)": 4.88, "CCSD(T)": 4.75}, "agreement": "They agree on its sign, and span 0.22 eV (4% of ωB97M-V's).", "of_which_eV": {"zero-point": -0.09, "spin–orbit": -0.04}, "dissociation_energy_of_ZrCl(OH)3⁻_into_these_in_ωB97M-V_eV": 4.9}, {"dissociative attachment": "e⁻ + ZrCl(OH)3 → Zr(OH)3 + Cl⁻", "eV": {"ωB97M-V": 1.57, "PBE0-D3(BJ)": 1.57, "r²SCAN-D4": 1.57, "B2GP-PLYP-D3(BJ)": 1.65, "CCSD(T)": 1.6}, "agreement": "They agree on its sign, and span 0.08 eV (5% of ωB97M-V's).", "of_which_eV": {"zero-point": -0.02, "spin–orbit": 0.0}, "dissociation_energy_of_ZrCl(OH)3⁻_into_these_in_ωB97M-V_eV": 1.54}, {"ion pair": "e⁻ + ZrCl(OH)3 → Zr(OH)3⁺ + Cl⁻ + e⁻", "eV": {"ωB97M-V": 7.89, "PBE0-D3(BJ)": 7.9, "r²SCAN-D4": 7.91, "B2GP-PLYP-D3(BJ)": 8.0, "CCSD(T)": 8.0}, "agreement": "They agree on its sign, and span 0.11 eV (1% of ωB97M-V's).", "of_which_eV": {"zero-point": 0.03, "spin–orbit": 0.0}}]}, {"parts": [{"species": "ZrCl(OH)2", "name": "chlorodihydroxozirconium", "spins": {"ZrCl(OH)2": "doublet", "ZrCl(OH)2⁺": "singlet", "ZrCl(OH)2⁻": "singlet"}, "in_ωB97M-V_eV": {"adiabatic ionisation energy": 6.87, "adiabatic electron affinity": 0.59}}, {"species": "OH", "name": "hydroxyl radical", "spins": {"OH": "doublet", "OH⁺": "triplet", "OH⁻": "singlet"}, "in_ωB97M-V_eV": {"adiabatic ionisation energy": 12.98, "adiabatic electron affinity": 1.7}}], "thresholds": [{"bond dissociation energy at 0 K": "ZrCl(OH)3 → ZrCl(OH)2 + OH", "eV": {"ωB97M-V": 5.38, "PBE0-D3(BJ)": 5.24, "r²SCAN-D4": 5.26, "B2GP-PLYP-D3(BJ)": 5.41, "CCSD(T)": 5.43}, "agreement": "They agree on its sign, and span 0.19 eV (4% of ωB97M-V's).", "of_which_eV": {"zero-point": -0.09, "spin–orbit": 0.0}}, {"dissociative ionisation": "e⁻ + ZrCl(OH)3 → ZrCl(OH)2⁺ + OH + 2 e⁻", "eV": {"ωB97M-V": 12.25, "PBE0-D3(BJ)": 12.09, "r²SCAN-D4": 12.1, "B2GP-PLYP-D3(BJ)": 12.29, "CCSD(T)": 12.35}, "agreement": "They agree on its sign, and span 0.26 eV (2% of ωB97M-V's).", "of_which_eV": {"zero-point": -0.05, "spin–orbit": 0.0}, "dissociation_energy_of_ZrCl(OH)3⁺_into_these_in_ωB97M-V_eV": 1.8}, {"dissociative ionisation": "e⁻ + ZrCl(OH)3 → ZrCl(OH)2 + OH⁺ + 2 e⁻", "eV": {"ωB97M-V": 18.36, "PBE0-D3(BJ)": 18.19, "r²SCAN-D4": 18.26, "B2GP-PLYP-D3(BJ)": 18.34, "CCSD(T)": 18.35}, "agreement": "They agree on its sign, and span 0.17 eV (1% of ωB97M-V's).", "of_which_eV": {"zero-point": -0.13, "spin–orbit": 0.0}, "dissociation_energy_of_ZrCl(OH)3⁺_into_these_in_ωB97M-V_eV": 7.91}, {"dissociative attachment": "e⁻ + ZrCl(OH)3 → ZrCl(OH)2⁻ + OH", "eV": {"ωB97M-V": 4.79, "PBE0-D3(BJ)": 4.71, "r²SCAN-D4": 4.77, "B2GP-PLYP-D3(BJ)": 4.78, "CCSD(T)": 4.7}, "agreement": "They agree on its sign, and span 0.09 eV (2% of ωB97M-V's).", "of_which_eV": {"zero-point": -0.15, "spin–orbit": 0.0}, "dissociation_energy_of_ZrCl(OH)3⁻_into_these_in_ωB97M-V_eV": 4.76}, {"dissociative attachment": "e⁻ + ZrCl(OH)3 → ZrCl(OH)2 + OH⁻", "eV": {"ωB97M-V": 3.68, "PBE0-D3(BJ)": 3.66, "r²SCAN-D4": 3.65, "B2GP-PLYP-D3(BJ)": 3.67, "CCSD(T)": 3.65}, "agreement": "They agree on its sign, and span 0.03 eV (1% of ωB97M-V's).", "of_which_eV": {"zero-point": -0.09, "spin–orbit": 0.0}, "dissociation_energy_of_ZrCl(OH)3⁻_into_these_in_ωB97M-V_eV": 3.65}, {"ion pair": "e⁻ + ZrCl(OH)3 → ZrCl(OH)2⁺ + OH⁻ + e⁻", "eV": {"ωB97M-V": 10.55, "PBE0-D3(BJ)": 10.51, "r²SCAN-D4": 10.49, "B2GP-PLYP-D3(BJ)": 10.55, "CCSD(T)": 10.57}, "agreement": "They agree on its sign, and span 0.08 eV (1% of ωB97M-V's).", "of_which_eV": {"zero-point": -0.05, "spin–orbit": 0.0}}]}], "notes": ["In ωB97M-V the lowest dissociative ionisation here is e⁻ + ZrCl(OH)3 → Zr(OH)3⁺ + Cl + 2 e⁻, at 11.48 eV. It's the lowest in the other methods too.", "In ωB97M-V the lowest dissociative attachment here is e⁻ + ZrCl(OH)3 → Zr(OH)3 + Cl⁻, at 1.57 eV. It's the lowest in the other methods too."]}, "structures": [{"species": "ZrCl(OH)3", "spin": "singlet", "in_ωB97X-D3(BJ)": {"parts": [{"part": "Zr", "count": 1, "Hirshfeld_charge_e": 0.83}, {"part": "Cl", "count": 1, "distances_Å": {"Zr–Cl": 2.378}, "Hirshfeld_charge_e": -0.25}, {"part": "OH", "count": 3, "distances_Å": {"Zr–O": 1.915}, "Hirshfeld_charge_e": -0.19}], "angles_degrees": {"Cl–Zr–O": [109], "O–Zr–O": [110]}, "zero_point_energy_eV": 1.031, "harmonic_wavenumbers_cm⁻¹": "69 130 133 158 166 171 208 215 234 241 288 399 718 719 732 4017 4017 4022", "atoms_Å": "Zr 0.000 0.000 0.000; Cl 0.817 -1.797 -1.326; O 1.471 0.851 0.883; H 2.123 1.265 1.441; O -0.894 1.252 -1.140; H -1.263 1.982 -1.627; O -1.223 -0.700 1.297; H -1.932 -0.945 1.883"}}, {"species": "ZrCl(OH)3⁺", "spin": "doublet", "⟨S²⟩_in_ωB97M-V": 0.76, "starts_relaxed": {"by the learned potential": 32, "by DFT": 9}, "in_ωB97X-D3(BJ)": {"parts": [{"part": "Zr", "count": 1, "Hirshfeld_charge_e": 1.07, "Hirshfeld_spin": -0.01}, {"part": "Cl", "count": 1, "distances_Å": {"Zr–Cl": 2.461}, "Hirshfeld_charge_e": 0.12, "Hirshfeld_spin": 0.6}, {"part": "OH", "count": 2, "distances_Å": {"Zr–O": 1.872}, "Hirshfeld_charge_e": -0.1, "Hirshfeld_spin": 0.0}, {"part": "OH", "count": 1, "distances_Å": {"Zr–O": 1.99}, "Hirshfeld_charge_e": 0.02, "Hirshfeld_spin": 0.41}], "angles_degrees": {"Cl–Zr–O": [66, 116], "O–Zr–O": [116, 117]}, "zero_point_energy_eV": 1.064, "harmonic_wavenumbers_cm⁻¹": "138i 88 92 146 174 238 282 309 397 475 492 538 633 798 798 3862 3914 3921", "atoms_Å": "Zr 0.000 0.000 0.000; Cl 0.353 -1.246 -2.092; O 1.531 0.734 0.789; H 2.253 1.114 1.293; O -0.698 0.916 -1.623; H -1.021 1.270 -2.460; O -1.263 -0.715 1.183; H -1.861 -1.017 1.870"}}, {"species": "ZrCl(OH)3⁻", "spin": "doublet", "⟨S²⟩_in_ωB97M-V": 0.75, "starts_relaxed": {"by the learned potential": 32, "by DFT": 9}, "in_ωB97X-D3(BJ)": {"parts": [{"part": "Zr", "count": 1, "Hirshfeld_charge_e": 0.41, "Hirshfeld_spin": 0.89}, {"part": "Cl", "count": 1, "distances_Å": {"Zr–Cl": 2.567}, "Hirshfeld_charge_e": -0.45, "Hirshfeld_spin": 0.04}, {"part": "OH", "count": 1, "distances_Å": {"Zr–O": 1.998}, "Hirshfeld_charge_e": -0.3, "Hirshfeld_spin": 0.02}, {"part": "OH", "count": 1, "distances_Å": {"Zr–O": 2.017}, "Hirshfeld_charge_e": -0.32, "Hirshfeld_spin": 0.02}, {"part": "OH", "count": 1, "distances_Å": {"Zr–O": 2.028}, "Hirshfeld_charge_e": -0.34, "Hirshfeld_spin": 0.02}], "angles_degrees": {"Cl–Zr–O": [86, 87, 159], "O–Zr–O": [99, 101, 140]}, "zero_point_energy_eV": 1.038, "harmonic_wavenumbers_cm⁻¹": "59 82 107 152 168 237 269 317 345 362 502 534 569 580 617 3917 3936 3989", "atoms_Å": "Zr 0.000 0.000 0.000; Cl -0.785 -2.003 -1.401; O 1.196 1.153 1.110; H 1.616 1.075 1.963; O -0.211 1.125 -1.661; H -0.672 0.779 -2.426; O -1.120 -0.800 1.490; H -1.669 -1.553 1.264"}}], "notes_on_the_results": {"doubts": ["ZrCl(OH)3⁺ keeps 1 imaginary mode, of up to 138i cm⁻¹, which pushing the atoms that way didn't remove."]}, "run_times": ["ωB97X-D3(BJ) relaxations of a neutral species, with its vibrations, and its single points in four functionals and with spin–orbit coupling, and its ions at that structure, its Hartree–Fock orbitals and its dipole in small fields, in PySCF, 5 runs (1 to 8 atoms): 20 to 797 s each on 4 vCPUs (AMD EPYC).", "CCSD(T) in a quadruple-zeta basis, in PySCF, 17 runs (6 to 8 atoms): 53 to 1,995 s each on 16 vCPUs (AMD EPYC, Intel Xeon).", "search over the ions' shapes, conformers and spins, with the learned potential OrbMol-v2, 3 runs (6 to 8 atoms): 43 to 54 s each on 4 vCPUs (AMD EPYC).", "ωB97X-D3(BJ) relaxations of a cation, with its vibrations, and its single points in four functionals and with spin–orbit coupling, in PySCF, 5 runs (1 to 8 atoms): 14 to 1,100 s each on 4 vCPUs (AMD EPYC, Intel Xeon).", "ωB97X-D3(BJ) relaxations of an anion, with its vibrations, and its single points in four functionals and with spin–orbit coupling, in PySCF, 5 runs (1 to 8 atoms): 13 to 2,105 s each on 4 vCPUs (AMD EPYC).", "CCSD(T) in a quadruple-zeta basis, in PySCF, 6 runs (1 to 2 atoms): 6 to 10 s each on 4 vCPUs (AMD EPYC)."]}